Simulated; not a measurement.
{"formula": "CsGdZnTe2Se", "space_group": "Cmcm", "property": "magnetic ground state among collinear orders", "method": {"name": "r²SCAN+rVV10", "program": "dft", "known_error": "On compounds whose moments are Gd's in our tests, it told rightly whether a magnet has a net moment or is an antiferromagnet in 74 of 88, and gave a net moment to 14 of the 68 antiferromagnets. Its competing phases and elements may have used any of our builds. Put on one zero, their energies agreed within 0.13 meV per atom in nine of ten, but about one magnetic run in fifty ended in another state."}, "notes": ["The moments are spins alone, and a site's is that within a sphere whose radius is about 0.4 of its atom's shortest bond.", "The values with spin–orbit coupling rest on a further run, with no atom moved and the spins started along c. All the others leave it out.", "The gap in r²SCAN+rVV10 is typically 20 to 30% too narrow, by our tests.", "With spin–orbit coupling a gap in r²SCAN+rVV10 is usually too narrow, so it needn't be nearer the real one than the gap without."], "caution": "Some of these results are doubtful; see the notes after them.", "values": {"magnetic_order": "antiferromagnetic", "kind_of_order_is_decided_in_this_method": true, "net_moment_μB_per_formula_unit": 0.0, "site_moments_μB": {"Gd": [6.99, -6.99]}, "with_spin_orbit": {"sizes_of_spin_moments_μB": {"Gd": 6.97}}, "without_it_on_the_same_k_points": {"sizes_of_spin_moments_μB": {"Gd": 6.99}}, "list_of_orders": [{"order": "the ground state's order (spins opposed in all of the Gd–Gd pairs at 4.32 Å, all at 5.64 Å and half at 8.46 Å)", "energy_meV_per_magnetic_atom": -2.4}, {"order": "spins opposed in none of the Gd–Gd pairs at 4.32 Å, all at 5.64 Å and none at 8.46 Å", "energy_meV_per_magnetic_atom": -1.6}, {"order": "spins opposed in none of the Gd–Gd pairs at 4.32 Å, all at 5.64 Å and all at 8.46 Å", "energy_meV_per_magnetic_atom": -1.6}, {"order": "spins opposed in all of the Gd–Gd pairs at 4.32 Å, half at 5.64 Å and half at 8.46 Å", "energy_meV_per_magnetic_atom": -1.3}, {"order": "parallel spins", "energy_meV_per_magnetic_atom": 0}]}, "structure": {"cell": {"a": 4.321, "b": 16.365, "c": 11.286}, "sites": [["Cs", "4c", 0, 0.2708, 0.25], ["Gd", "4a", 0, 0, 0], ["Zn", "4c", 0, 0.5428, 0.25], ["Te", "8f", 0, 0.3705, 0.555], ["Se", "4c", 0, 0.9549, 0.25]], "relaxed_in": "r²SCAN+rVV10", "starting_structure": "a calculated one from the Open Quantum Materials Database"}, "ground_state": {"method": "r²SCAN+rVV10", "program": "dft", "energy_above_hull_meV_per_atom": 3}, "notes_on_the_results": {"notes": ["By their coarse meshes of k-points, the list's energies can be several meV off.", "Spins are opposed in all of the Gd–Gd pairs at 4.32 Å and in all at 5.64 Å. The spins form alternating (112) layers, 3.4 Å apart. The pairs that Se bridges at over 140° are Gd–Se–Gd at 5.64 Å (151°), all opposed.", "This is the lowest state found from nine collinear starts. The list's distances and energies, per Gd, are from rougher runs with fewer k-points, on the structure relaxed from parallel spins. With the full k-points, and relaxed only where that promised a gain, this state lies 1.7 meV per Gd below parallel spins. Relaxing this order promised next to no gain, so its structure is the one to which the parallel start relaxed. The list leaves out further states, from −0.8 up.", "The ground state's band edges weren't searched for again with spin–orbit coupling, so its gap with that may be too wide."]}}